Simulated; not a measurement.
{"formula": "RuGe", "space_group": "Pm-3m", "property": "band gap", "method": {"name": "HSE06, without phonons or spin–orbit coupling", "program": "dft", "known_error": "In our tests HSE06 closed several narrow gaps, of up to 0.3 eV, and an optical one of 0.75 eV. A zero can also be false where the real crystal has a lower symmetry."}, "caution": "The crystal's structure or ground state is in some doubt; see the notes after the results.", "structure": {"cell": {"a": 3.009}, "sites": [["Ru", "1a", 0, 0, 0], ["Ge", "1b", 0.5, 0.5, 0.5]], "relaxed_in": "r²SCAN", "starting_structure": "a calculated one from the Open Quantum Materials Database"}, "values": {"band_gap_eV": 0.0}, "measured": ["Measured on RuGe (B20 cubic, P213): band gap 0.15 eV (ceramic, electrical resistivity)."], "ground_state": {"method": "r²SCAN", "program": "dft", "energy_above_hull_meV_per_atom": 57, "band_gap_eV": 0.0, "magnetic_order": "none"}, "notes_on_the_results": {"notes": ["The remaining notes are on the crystal's structure and ground state.", "Another structure of this formula, one from the Materials Project in space group P2_13, lies 50 meV per atom below the crystal."]}, "run_times": {"this_property": ["HSE06 single point with band energies (2 atoms, 500 k-points, bands at 4 k-points): 30 s on 16 vCPUs (AMD EPYC)."]}}